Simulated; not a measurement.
{"formula": "Ag2HgGeS4", "space_group": "I-42m", "property": "point defect", "of": {"defect": "F on S's site"}, "method": {"name": "r²SCAN supercell at one k-point, searched from several starting structures in PBEsol, corrected for its size, and set against HSE06's band edges", "program": "VASP 6.6.1, with our DFT code for the band edges and the permittivity, and pydefect 0.10.1 for the correction"}, "notes": ["Only the nearest neighbours are listed, so longer bonds may be left out.", "The remaining notes are on the crystal's structure and ground state.", "r²SCAN puts Cu's and Ag's filled d levels too high, so such a compound's gap is typically 0.6 to 1.1 eV too narrow, and can close."], "caution": "Some of these results are doubtful; see the notes after them.", "structure": {"cell": {"a": 5.627, "c": 11.701}, "sites": [["Ag", "4d", 0, 0.5, 0.25], ["Hg", "2a", 0, 0, 0], ["Ge", "2b", 0, 0, 0.5], ["S", "8i", 0.2232, 0.2232, 0.3837]], "relaxed_in": "r²SCAN", "starting_structure": "a calculated one from the Alexandria database"}, "values": {"host_band_gap_eV": 1.23, "stable_charges": [1, 0], "transition_levels": [{"charges": "+1/0", "above_valence_band_eV": 1.22, "below_conduction_band_eV": 0.01, "kind": "shallow donor"}], "formation_energy_with_fermi_level_at_valence_band_top_eV": {"+1": -0.19, "0": 1.02, "-1": 2.71}, "formation_energy_with_fermi_level_in_mid_gap_eV": 0.42, "growth_for_these_energies": {"favours_the_defect": "most", "chemical_potentials_from_elements_at_0_K_eV": {"F": -3.2, "S": -0.48}, "in_equilibrium_with": ["elemental Hg", "solid HgS from the Materials Project", "solid Ag₄HgGe₂S₇ from the Materials Project", "solid Ag₈GeS₆ from the Materials Project", "solid Hg₃GeS₂F₆ from Alexandria"]}}, "ground_state": {"method": "r²SCAN", "program": "our DFT code", "energy_above_hull_meV_per_atom": 11, "magnetic_order": "none"}, "notes_on_the_results": {"notes": ["Charges from +1 to −1 were calculated, in a supercell of 48 atoms whose images lie 10.6 Å apart. There, at one mean-value k-point, away from Γ, VASP relaxed eleven defect structures with PBEsol, and then, with r²SCAN, the best at each charge that the defect held. A relaxation stops, often at its first step in the second functional, once it is predicted to gain under 4 meV more in the first or 8 meV in the second, and that gain is counted. One that runs out of steps may have up to 50 meV left. The size correction (after Kumagai and Oba) uses a static permittivity of 10.2 to 15.4 by axis, from our DFT code's perturbation theory with r²SCAN. That functional gives this crystal a direct gap of only 0.55 eV, so the permittivity is a rough one, from a coarse k-mesh that avoids the points of high symmetry.", "Aligned by the mean electrostatic potential, HSE06's valence-band top lies 0.46 eV below r²SCAN's, and its conduction-band bottom 0.23 eV above r²SCAN's, whose gap is 0.54 eV with the supercell's settings. These values leave out spin–orbit coupling, which narrows the ground state's gap by 0.03 eV. Unless it is said below, a deep level stays put while those edges move, so its depth changes by that edge's shift.", "The level (+1/0) is shallow: no deeper state of its electron was found by a search that began in PBEsol, and a hydrogen-like model with a calculated band mass of 0.14 free-electron masses binds it by roughly 0.011 eV. No negative state was found to be stable in the gap (though the crossing (+1/−1) lies only 0.22 eV inside the conduction band).", "At a charge of +1, it has 1 Ge at 1.77 Å, where S had 1 Ge at 2.24 Å, 2 Ag at 2.54 Å and 1 Hg at 2.59 Å (of which 2 Ag are now 3.45 to 3.48 Å away and 1 Hg is now 3.48 Å away), and lies 0.6 Å off the site.", "At a charge of −1 it or the atoms near it can rearrange, but the best such structure that was found misses being stable by 0.46 eV where it comes nearest: it has 1 Hg at 2.31 Å and 2 Ag at 2.42 Å, where S had 1 Ge at 2.24 Å, 2 Ag at 2.54 Å and 1 Hg at 2.59 Å (of which 1 Ge is now 2.93 Å away), and lies 1.1 Å off the site.", "These energies put the crystal 2 meV per atom above its competing phases of other formulas, which is within the functional's error, so it is taken as level with them, which narrows the chemical potentials' range or fixes them.", "F₂ is taken as no richer than at 1000 K and 1 bar, and all else is at 0 K. With the Fermi level less than 0.19 eV above the valence-band top its energy is below zero, so it would form until it had pushed the Fermi level back.", "The remaining notes are on the crystal's structure and ground state.", "The crystal lies 11 meV per atom above another structure of this formula, one from the Materials Project in space group Pc."], "on_the_method": {"known_error": "Twenty donors' levels were 0.15 eV from measured ones on average, but the seven deeper than 0.1 eV were 0.4 off and the worst 1.4; formation energies were 0.5 eV off for Schottky and Frenkel pairs, nearly all in halides, and a like calculation of neutral oxygen vacancies was 0.8 eV off."}}, "run_times": {"this_property": ["Our DFT code, HSE06 single point with band energies (8 atoms, 75 k-points, bands at 3 k-points): 53 s on 16 vCPUs (AMD EPYC).", "Our DFT code, r²SCAN single point with band energies (8 atoms, 5×5×5 k-mesh, bands at 4 k-points): 11 s on 4 vCPUs (AMD EPYC).", "Our DFT code, r²SCAN DFPT permittivity and Born charges with their ground state (8 atoms, 75 k-points): 4.5 min on 4 vCPUs (AMD EPYC).", "Our DFT code, r²SCAN DFPT Γ-point phonons with their ground state (8 atoms, 75 k-points): 8.2 min on 16 vCPUs (AMD EPYC).", "pydefect, finite-size charge corrections, 11 runs: 2 to 3 s each on 4 vCPUs (AMD EPYC), summing to 23 s.", "Its runs, timed or not, include those on the perfect crystal, and any on an element, but not those behind its hull of competing phases."]}}